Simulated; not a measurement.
{"reaction": "InHEt2 → InEt2 + H", "what": "Loss of H from diethylhydridoindium as a radical, in the gas", "ligands": {"Et": "ethyl"}, "about": "Each species is calculated as one uncharged molecule in vacuum, in its lowest form found, whatever its form in a real solid, liquid or vapour. Molecules are chosen to fill series, and some have never been made.", "series": ["Loss of H from MHEt2 as a radical, in the gas", "Loss of X from InEt2X as a radical, in the gas", "Loss of H from InHZ2 as a radical, in the gas", "Loss of H from InHₙEt₃₋ₙ as a radical, in the gas"], "method": {"program": "The DFT code, in Gaussian basis sets, with all electrons and scalar relativity (X2C).", "structures": "Shapes, conformers and spins were searched with the learned potential OrbMol-v2. The lowest few of each spin were then relaxed in PBE0-D3(BJ), which also gave the harmonic vibrations. That used x2c-TZVPPall on C and H, and the energies' basis on other atoms.", "energies": "Single points on those structures, each with a search for lower electronic states, in x2c-TZVPPall (quadruple zeta from K on) with added diffuse functions, and with no counterpoise correction. Open shells are unrestricted, and so is a singlet where that lowers it. Each species has the spin that is lowest in ωB97M-V, which is the main method. ωB97M(2) is a double hybrid.", "CCSD(T)": "On restricted Hartree–Fock orbitals, in x2c-TZVPPall, plus MP2's change on going to x2c-QZVPPall with added diffuse functions. Hf to Hg instead have cc-pwCVTZ-PP and cc-pwCVQZ-PP, with core potentials. The valence is correlated, with any shells just under it, and the rest is frozen. It isn't extrapolated to a complete basis.", "thermal_terms": "An ideal gas at 1 bar, of rigid rotors with PBE0-D3(BJ)'s unscaled harmonic vibrations. The entropy of modes under about 100 cm⁻¹ is damped by Grimme's formula. Only one conformer counts, so entropies and free energies of floppy molecules are rough. All the methods share these terms, and the spin–orbit shift.", "charges_and_bond_orders": "Intrinsic charges and spin populations come from the DFT code's own form of intrinsic atomic orbitals, and bond orders are Wiberg–Mayer indices in similar orbitals.", "spin_orbit_coupling": "Its shift is that of self-consistent two-component PBE0, in a triple-zeta basis with spin–orbit core potentials on heavy atoms. A light degenerate radical has its first-order lowering instead, and a free F, Cl or Br atom has its hydride's shift plus that lowering (an atom's from the DFT code's built-in PBE atom)."}, "check_against_measurements": "This reaction counts as unchecked, as the check had too few cases like it. On 36 measured main-group bond enthalpies (nearly all to H, halogens or alkyls, and none of them to Ga or In), ωB97M-V is off by a mean of 10 kJ/mol (3.1%), and passes the marks that were set beforehand.", "check_of_the_search": "Of 139 random reactions that were searched again, with 2.5 times the effort and other random starts, 0 of 263 species and 2 of 32 saddles came out over 4 kJ/mol lower. The largest fall in a barrier was 41 kJ/mol (13%). The reaction enthalpies moved by a mean of 0.1 kJ/mol (0.04%). That leaves out 1 whose repeat hadn't ended.", "products_less_reactants": {"enthalpy_at_298_K_kJ_per_mol": {"ωB97M-V": 298.7, "PBE0-D3(BJ)": 281.1, "r²SCAN-D4": 280.9, "ωB97M(2)": 295.6, "CCSD(T)": 294.7}, "agreement": "The 5 values agree on its sign. They span 18 kJ/mol, or 6% of ωB97M-V's.", "its_parts_kJ_per_mol": {"ωB97M-V electronic energy": 311.6, "spin–orbit shift": 0.0, "PBE0-D3(BJ) zero-point energy": -17.9, "heating to 298 K": 5.0}, "PBE0-D3(BJ)_entropy_at_298_K_J_per_mol_K": 115, "ωB97M-V_Gibbs_energy_at_1_bar_kJ_per_mol": {"298 K": 264, "500 K": 240, "700 K": 216}, "D3(BJ)_dispersion's_part_of_PBE0's_value_kJ_per_mol": 0.3}, "the_broken_bond_in_PBE0-D3(BJ)": {"ligand": "H", "distances_Å": {"In–H": 1.742}, "bond_order": 0.91, "relaxed_force_constant_N_per_m": 174, "ligand's_intrinsic_charge_e": -0.2, "ligand's_Bader_charge_e": -0.39, "electronic_energy_to_part_the_unrelaxed_fragments_kJ_per_mol": 296, "their_relaxation_afterwards_kJ_per_mol": {"the rest": -2, "the ligand": 0}}, "ceilings_on_the_rate": {"method": "A rough ceiling, as no path was searched: the equilibrium constant, times the rate at which the two products would rejoin if every collision of hard spheres 5 Å across did so, and at most kT/h. A barrier to rejoining, a change of spin or the need to line up makes the real rate lower, perhaps by powers of ten. It's the forward rate alone, in the high-pressure limit, so a small molecule at a reactor's pressure can be far slower, and a surface far faster. The rates aren't checked against measurements, and an error of 10 kJ/mol changes one 8-fold at 300 °C. The methods share their entropies, whose error can be tenfold too, and isn't in the spread.", "200 °C": {"log10_of_the_rate_per_s": {"ωB97M-V": -16.3, "PBE0-D3(BJ)": -14.4, "r²SCAN-D4": -14.4, "ωB97M(2)": -16.0, "CCSD(T)": -15.9}, "spread_across_methods_in_powers_of_ten": 2.0, "in_ωB97M-V": {"set_by": "the products' parting", "ΔH_kJ_per_mol": 300, "log10_of_the_prefactor_of_exp(−ΔH/RT)_per_s": 16.8}}, "300 °C": {"log10_of_the_rate_per_s": {"ωB97M-V": -10.6, "PBE0-D3(BJ)": -9.0, "r²SCAN-D4": -8.9, "ωB97M(2)": -10.3, "CCSD(T)": -10.2}, "spread_across_methods_in_powers_of_ten": 1.6, "in_ωB97M-V": {"set_by": "the products' parting", "ΔH_kJ_per_mol": 301, "log10_of_the_prefactor_of_exp(−ΔH/RT)_per_s": 16.9}}, "400 °C": {"log10_of_the_rate_per_s": {"ωB97M-V": -6.5, "PBE0-D3(BJ)": -5.2, "r²SCAN-D4": -5.1, "ωB97M(2)": -6.3, "CCSD(T)": -6.2}, "spread_across_methods_in_powers_of_ten": 1.4, "in_ωB97M-V": {"set_by": "the products' parting", "ΔH_kJ_per_mol": 301, "log10_of_the_prefactor_of_exp(−ΔH/RT)_per_s": 16.9}}}, "species": [{"species": "InHEt2", "name": "diethylhydridoindium", "formula": "C4H11In", "spin": "singlet", "starts_relaxed": {"by the learned potential": 32, "by DFT, until clearly higher": 3}, "in_PBE0-D3(BJ)": {"bonds_to_the_centre": [{"ligand": "H", "count": 1, "distances_Å": {"In–H": 1.742}, "bond_order": 0.91, "relaxed_force_constant_N_per_m": 174, "ligand's_intrinsic_charge_e": -0.2}, {"ligand": "Et", "count": 2, "distances_Å": {"In–C": 2.172}, "bond_order": 0.85, "relaxed_force_constant_N_per_m": 180, "ligand's_intrinsic_charge_e": -0.3}], "angles_degrees": {"C–In–C": [120], "C–In–H": [119, 120]}, "centre's_charge_e": {"intrinsic": 0.8, "Bader": 1.16}, "dipole_moment_D": 0.71, "highest_filled_level_eV": -6.6, "orbital_gap_eV": 5.37, "zero_point_energy_kJ_per_mol": 351.8, "entropy_at_298_K_J_per_mol_K": 396, "strongest_harmonic_infrared_bands_[cm⁻¹,km/mol]": [[434, 72], [484, 88], [1748, 312], [3026, 121], [3109, 77]], "atoms_Å": "In 0.000 0.000 0.000; H -1.297 1.123 -0.298; C 1.102 -2.301 1.824; C -0.084 -1.354 1.696; H 2.045 -1.760 1.932; H 1.009 -2.961 2.693; H 1.207 -2.942 0.946; H -1.022 -1.912 1.616; H -0.189 -0.736 2.593; C 1.609 0.864 -2.562; C 1.713 -0.032 -1.335; H 1.465 1.911 -2.288; H 2.507 0.813 -3.185; H 0.763 0.587 -3.195; H 1.876 -1.075 -1.624; H 2.585 0.238 -0.730"}}, {"species": "InEt2", "name": "diethylindium", "formula": "C4H10In", "spin": "doublet", "⟨S²⟩_in_ωB97M-V": 0.755, "starts_relaxed": {"by the learned potential": 32, "by DFT, until clearly higher": 3}, "in_PBE0-D3(BJ)": {"bonds_to_the_centre": [{"ligand": "Et", "count": 2, "distances_Å": {"In–C": 2.22}, "bond_order": 0.84, "relaxed_force_constant_N_per_m": 139, "ligand's_intrinsic_charge_e": -0.28}], "angles_degrees": {"C–In–C": [116]}, "centre's_charge_e": {"intrinsic": 0.57, "Bader": 0.73}, "centre's_intrinsic_spin_population": 0.69, "dipole_moment_D": 0.46, "highest_filled_level_eV": -4.77, "orbital_gap_eV": 2.58, "zero_point_energy_kJ_per_mol": 333.9, "entropy_at_298_K_J_per_mol_K": 397, "strongest_harmonic_infrared_bands_[cm⁻¹,km/mol]": [[446, 33], [1142, 68], [3020, 120], [3077, 38], [3112, 76]], "atoms_Å": "In 0.000 0.000 0.000; C 3.115 -0.315 -0.135; C 2.018 -0.167 0.909; H 4.109 -0.371 0.322; H 2.990 -1.222 -0.733; H 3.131 0.525 -0.833; H 2.156 0.733 1.514; H 2.000 -1.010 1.603; C -1.448 0.367 -2.835; C -0.073 0.324 -2.194; H -2.064 1.166 -2.418; H -1.994 -0.566 -2.683; H -1.390 0.534 -3.916; H 0.545 -0.474 -2.616; H 0.475 1.259 -2.354"}}, {"species": "H", "name": "hydrogen atom", "formula": "H", "smiles": "[H]", "spin": "doublet", "⟨S²⟩_in_ωB97M-V": 0.75}], "run_times": ["search over shapes, conformers and spins, with the learned potential OrbMol-v2, 2 runs (15 to 16 atoms): 70 to 79 s each on 4 vCPUs (AMD EPYC, Intel Xeon).", "PBE0-D3(BJ) relaxations and vibrations, in the DFT code, 2 runs (15 to 16 atoms): 97 to 145 s each on 8 vCPUs (AMD EPYC).", "single points in four functionals, with PBE0's charges and bond orders, in the DFT code, 2 runs (15 to 16 atoms): 56 to 72 s each on 8 vCPUs (AMD EPYC).", "PBE0-D3(BJ) relaxations and vibrations, in the DFT code (1 atoms): 4 s on 4 vCPUs (Intel Xeon).", "single points in four functionals, with PBE0's charges and bond orders, in the DFT code (1 atoms): 7 s on 4 vCPUs (Intel Xeon).", "PBE0 single points without and with spin–orbit coupling, in the DFT code, 3 runs (1 to 16 atoms): 3 to 56 s each on 4 vCPUs (AMD EPYC).", "CCSD(T) in a triple-zeta basis, and MP2 in a quadruple-zeta one, in the DFT code, 2 runs (15 to 16 atoms): 68 to 305 s each on 16 vCPUs (AMD EPYC).", "CCSD(T) in a triple-zeta basis, and MP2 in a quadruple-zeta one, in the DFT code (1 atoms): 2 s on 4 vCPUs (AMD EPYC).", "PBE0-D3(BJ) single points of the two unrelaxed fragments, in the DFT code (15 atoms): 12 s on 4 vCPUs (AMD EPYC)."]}